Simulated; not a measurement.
{"formula": "C17H15NO3", "space_group": "P-1", "property": "spin–orbit splittings at the band edges", "method": {"name": "r²SCAN with spin–orbit coupling", "program": "dft", "known_error": "In our tests on 11 semiconductors with no atom heavier than tellurium, r²SCAN's split-off energies were typically 5% under the measured ones (in Carrier and Wei, arXiv:cond-mat/0403409), while its gaps are usually too narrow, and its spin splittings have had only one test against measurement (Sakano et al., arXiv:1205.3005)."}, "notes": ["The bands, and so the gap, were made self-consistent with spin–orbit coupling, with no atom moved.", "The crystal has an inversion, which with time reversal keeps every level twofold, so no band's spins are split.", "Coordinates of k are in the reciprocal axes of the conventional cell.", "The remaining notes are on the crystal's structure and ground state.", "In a crystal of molecules, the gap in r²SCAN+rVV10 was typically 35 to 45% narrower than by G₀W₀ in our tests."], "structure": {"cell": {"a": 7.779, "b": 8.216, "c": 12.362, "alpha": 106.58, "beta": 89.87, "gamma": 118.26}, "sites": [["C", "2i", 0.0014, 0.0507, 0.3455], ["C", "2i", 0.0685, 0.3388, 0.5501], ["C", "2i", 0.1067, 0.7486, 0.5244], ["C", "2i", 0.1399, 0.8908, 0.6287], ["C", "2i", 0.175, 0.1376, 0.4208], ["C", "2i", 0.169, 0.4365, 0.2333], ["C", "2i", 0.1745, 0.2837, 0.148], ["C", "2i", 0.2129, 0.2851, 0.5234], ["C", "2i", 0.1958, 0.6014, 0.2116], ["C", "2i", 0.2073, 0.2974, 0.041], ["C", "2i", 0.2288, 0.6159, 0.1024], ["C", "2i", 0.2361, 0.4646, 0.0151], ["C", "2i", 0.2742, 0.4864, 0.9071], ["C", "2i", 0.2872, 0.7968, 0.9746], ["C", "2i", 0.2981, 0.6517, 0.8878], ["C", "2i", 0.314, 0.9732, 0.7163], ["C", "2i", 0.4035, 0.3816, 0.6026], ["H", "2i", -0.0233, 0.9403, 0.2648], ["H", "2i", 0.0957, 0.4529, 0.6297], ["H", "2i", 0.1433, 0.4231, 0.3174], ["H", "2i", 0.1555, 0.1558, 0.1667], ["H", "2i", 0.191, 0.7195, 0.276], ["H", "2i", 0.2165, 0.7038, 0.5038], ["H", "2i", 0.2138, 0.1826, 0.9742], ["H", "2i", 0.2848, 0.0928, 0.3998], ["H", "2i", 0.2856, 0.3724, 0.8425], ["H", "2i", 0.3052, 0.9301, 0.9644], ["H", "2i", 0.3282, 0.6759, 0.8066], ["H", "2i", 0.3858, 0.3188, 0.6717], ["H", "2i", 0.459, 0.5381, 0.6421], ["H", "2i", 0.4418, 0.0224, 0.25], ["H", "2i", 0.5164, 0.362, 0.5575], ["O", "2i", 0.2581, 0.9249, 0.1597], ["O", "2i", 0.3382, 0.0883, 0.8109], ["O", "2i", 0.4402, 0.9089, 0.685], ["N", "2i", 0.2575, 0.7811, 0.0785]], "relaxed_in": "r²SCAN+rVV10", "starting_structure": "a measured one from the Crystallography Open Database"}, "values": {"r²SCAN_gap_without_the_coupling_eV": 2.46, "r²SCAN_gap_with_the_coupling_eV": 2.46, "valence_top_at": "zone-boundary point k = (0.5, 0, 0)", "conduction_bottom_at": "zone-boundary point k = (0, 0.5, −0.5)", "valence_spin_splitting_meV": 0, "valence_spin_splitting_coefficient_α_eV_Å": 0, "conduction_spin_splitting_meV": 0, "conduction_spin_splitting_coefficient_α_eV_Å": 0}, "ground_state": {"method": "r²SCAN+rVV10", "program": "dft", "energy_above_hull_meV_per_atom": 209, "magnetic_order": "none"}, "notes_on_the_results": {"notes": ["Without the coupling, neither edge is a threefold level that lies clear of the other bands, so no split-off energy is given.", "The remaining notes are on the crystal's structure and ground state.", "Its volume ends 8% smaller than in the measured structure from which it began. The calculation leaves out thermal and zero-point expansion."]}, "run_times": {"this_property": ["r²SCAN single point, 2 runs (72 atoms): 11 s (18 k-points) and 25 s (75 k-points) on 16 vCPUs (AMD EPYC).", "r²SCAN single point with band energies, 2 runs (72 atoms, 18 k-points): 28 s (bands at 60 k-points) and 33 s (bands at 96 k-points) on 16 vCPUs.", "r²SCAN+SOC single point with band energies (72 atoms, 18 k-points, with a search for the band edges over many further k-points): 29 s on 16 vCPUs (Intel Xeon).", "Together these used 34 vCPU-minutes."]}}